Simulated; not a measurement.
{"property": "core-level binding energies and their shifts (XPS)", "surface": "Si(100)-(2×1), with one Cl on each dimer atom", "species": "TaF5 (tantalum pentafluoride), after a reaction on the surface. It has become ClF5Ta (with Cl from the slab, bonded to the surface's Si). Within the slab 1 Si–Cl bond opened.", "structure_from": "r²SCAN+rVV10 in our DFT code relaxed it, after a search with a learned potential. That search was for the whole adsorbate and met this product on the way, so other products may lie lower, and the barrier to it wasn't calculated. In that functional it lies at -0.50 eV from the clean slab and the free adsorbate.", "series": ["Core levels of the products of the adsorption of compounds of Ta on Si(100)-(2×1), with one Cl on each dimer atom, changing the ligands", "Core levels of the products of the adsorption of TaF5 on Si(100), changing how the surface is ended"], "slab": "The slab was cut from the bulk crystal, with 7 atomic layers and an H-capped back. The lowest 2 layers and their H are held. Here its cell has 56 Si, 16 H, 8 Cl, Ta and 5 F in all, on 1.18 nm², which makes 0.85 of the added species per nm².", "definition": "A binding energy is the energy that takes one electron out of that atom's core shell, with the other electrons relaxed and the nuclei held, as in the main line of an X-ray photoelectron spectrum (XPS). It counts from the clean face's vacuum level, with the substrate's own lines held where they are on the clean face, as spectra are aligned in practice. A measured spectrum counts from the sample's Fermi level, and so lies several eV lower, so it's the distances between the lines here, the substrate's included, that compare with one. A shift is this line less the other, so that a positive one is a higher binding energy. Its initial-state part is the change in the depth of the shell's Kohn–Sham level without a hole, and its final-state part is the rest, which is negative where the hole is better screened. Satellites, multiplets and vibrations are left out.", "method": "Plane-wave PAW DFT in VASP 6.6.1, in r²SCAN, HSE06 and PBEsol, all on that one structure, with a cutoff of 450 eV, real-space projectors, Gaussian smearing of 0.05 eV, a shifted 2×2 mesh, and the Coulomb kernel cut off across the vacuum. The PAW files are Si_GW, H, Cl_GW, Ta_pv and F. Each energy is the difference of two self-consistent total energies, with and without the hole (ΔSCF). The hole is spherical and has no spin, and the rest of the core is frozen. The runs have no spin. The electron leaves the slab. Our own classical correction turns the thin slab, with a hole in every cell, into a thick solid with one hole. It treats the hole as a charge in a layered dielectric (after Komsa and Pasquarello, Phys. Rev. Lett. 110, 095505, 2013), whose permittivity is the slab's own answer to a field in r²SCAN. With a hole the bands' fillings are held, with few or no empty bands, so VASP's warnings of too few bands and of their order are expected. The energy is minimised until a step gains under 3 meV, or for at most 16 steps (twice, if those still gain over 30), in PBEsol from the ground state's orbitals, and then in each other functional from the last one's. That aims at the state which grows out of the ground state, though where the hole pulls an empty level down, electrons can drift into it. HSE06 took one point of that mesh, plus r²SCAN's change from there to the whole mesh. Charges are Bader's, from critic2, and count the hole's own. They're only a rough guide to a shift, since a hole makes its atom's basin swell, and the border between two atoms of one element moves easily. So a species' gain of Bader electrons overstates what the hole draws from the slab, most of all where its atom is bonded to the surface. A bond here is a distance within about 0.4 Å of the sum of two covalent radii.", "scale": "The calculation gives only differences, so each functional is made to match one measured line of each element, which no shift depends on: Ta 4f7/2 at 21.6 eV from the Fermi level in tantalum (as given by the X-Ray Data Booklet), with HSE06 made to match r²SCAN on TaCl5 gas instead; F 1s at 694.31 eV in HF gas (as given by Beach, 1985); Si 2p3/2 at 107.1 eV in SiH4 gas (our estimate from the 107.3 eV that Ozaki et al., 2016 give for Si 2p, which we take for the doublet's centre); Cl 2p3/2 at 207.39 eV in HCl gas (as given by Beach, 1985). ", "known_errors": "Our lab check was on bare and ended faces of Si, Ge, diamond and SiC, small organic molecules on Si and Ge, and bare III–V faces. r²SCAN missed 31 measured shifts between two lines of one element in one sample by 0.12 eV on average, or 25% of their mean size (HSE06 by 0.12 eV and PBEsol by 0.14 eV), and by 0.6 at most, and had the right sign in 24 of the 25 of 0.2 eV or more. It missed 6 distances between lines of unlike elements by 0.17 eV on average, or 0.06% (HSE06 by 0.16 eV and PBEsol by 0.24 eV), and by 0.3 at most. In a change of those from one species or surface to another it missed by 0.23 eV, or 25% of the changes' mean size. That met our own marks. It had no case like this one, with such a species on this sort of substrate, so these values' errors may be larger. A transition metal's own line in a compound is less sure: r²SCAN missed 6 measured shifts of Ti, Cr, Fe and Co between gases by 0.45 eV on average, or 18% (HSE06 by 0.30 eV). The scale of Ta is set in a metallic crystal, and carries over to other materials less well. On such scales r²SCAN's binding energies of gases were off from measurements by -0.1 to +0.1 eV for Sn, -1.2 to -0.3 eV for Ti, -1.1 to -0.3 eV for Cr, +0.3 to +0.4 eV for Fe and +0.2 to +0.9 eV for Co (at most 0.3%), and no other element was tested. A distance between such a line and another element's has that error too, and shifts between like compounds should be surer. On the molecules by which we chose the PAW files, r²SCAN's shifts differed on average from those of all-electron PySCF, whose whole core relaxes, by 0.19 eV for Ta (6%; 3 molecules; 0.07 eV in the final-state part alone), 0.03 eV for F (3%; 8 molecules; 0.01 eV in the final-state part alone), 0.18 eV for Si (7%; 6 molecules; 0.11 eV in the final-state part alone) and 0.09 eV for Cl (3%; 7 molecules; 0.03 eV in the final-state part alone). In tests on a few insulators and semiconductors, a line moved by 0.03 eV on average and 0.16 at most with the holes twice as far apart, at the same coverage (21 holes, in PBEsol); by 0.03 eV on average and 0.10 at most with a thicker slab (9 holes, in PBEsol); by 0.01 eV on average and 0.08 at most with a finer k-mesh (15 holes, in PBEsol); by 0.03 eV on average and 0.13 at most with a cutoff of 600 eV and exact projectors (9 holes, in r²SCAN). No shift of a surface species from a free molecule was checked against measurements, and such a one also has the error of the face's vacuum level. The lines are for this coverage, and include the field of the species in the other cells. In three PBEsol tests outside metals, a quarter of the coverage moved a line by 0.14 to 0.37 eV, or 14 to 27% of the species' change to the vacuum level. A line also depends on its structure: bonds 0.02 Å shorter moved one molecule's Hf 4f by 0.22 eV.", "substrate": {"about": "Its own lines are of a hole on one atom near the clean slab's middle, which is only 6 Å under its outermost atoms, moved by their initial-state shifts to the mean of that element's atoms there.", "binding_energy_eV": {"Si 2p3/2": {"r²SCAN": 104.93, "HSE06": 105.07, "PBEsol": 105.01}}, "standard_deviation_of_those_atoms'_levels_in_r²SCAN_eV": {"Si": 0.14}, "electronic_permittivity_in_the_slab's_middle_in_r²SCAN": 11.2, "change_of_the_vacuum_level_from_the_clean_face's_in_r²SCAN_eV": 0.28}, "lines": [{"line": "Ta 4f7/2", "atom": "Ta1", "which_is": "Ta in F5Ta, bonded to 5 F, and to Cl of the surface", "atoms_like_it_with_itself": 1, "bond_lengths_ang": {"F": [1.83, 1.87, 1.87, 1.89, 2.31], "surface Cl": [2.32]}, "height_over_the_clean_face's_outermost_heavy_atom_ang": 1.8, "rerun": "So r²SCAN and HSE06 were run again from r²SCAN's own ground state, which stops sooner, with less of that transfer, and those are the values here. Where a transfer is real, the first value may be the better one. PBEsol's correction for the images takes the new dipole too. At first r²SCAN gave 33.13 eV.", "doubt": "Its energy was slow to settle, probably as electrons drifted into a level that the hole pulls down. So every functional's value may include some or all of that transfer, and a measured line may be split, or lie higher. ", "binding_energy_eV": {"r²SCAN": 33.54, "HSE06": 33.62, "PBEsol": 32.8}, "shifts": [{"from": "free TaF5's Ta bonded to 5 F", "eV": {"r²SCAN": -2.44, "HSE06": -2.52, "PBEsol": -2.54}, "initial-state_part_in_r²SCAN_eV": -0.43, "final-state_part_in_r²SCAN_eV": -2.01}], "in_r²SCAN": {"bader_charge_without_and_with_the_hole_e": [3.03, 2.92], "species'_gain_of_bader_electrons_with_the_hole": 0.5, "correction_for_the_hole's_images_already_included_eV": 3.16}}, {"line": "F 1s", "atom": "F2", "which_is": "F in F5Ta, bonded to Ta, and to Si of the surface", "atoms_like_it_with_itself": 1, "bond_lengths_ang": {"Ta": [2.31], "surface Si": [1.67]}, "height_over_the_clean_face's_outermost_heavy_atom_ang": -0.5, "binding_energy_eV": {"r²SCAN": 692.19, "HSE06": 692.16, "PBEsol": 692.0}, "shifts": [{"from": "free TaF5's F bonded to Ta (the mean of 5 such atoms, at 693.10 eV in r²SCAN, which lie from 692.56 to 693.46)", "eV": {"r²SCAN": -0.91, "HSE06": -0.96, "PBEsol": -1.08}, "initial-state_part_in_r²SCAN_eV": 1.01, "final-state_part_in_r²SCAN_eV": -1.92}], "in_r²SCAN": {"bader_charge_without_and_with_the_hole_e": [-0.87, -0.1], "species'_gain_of_bader_electrons_with_the_hole": 0.21, "correction_for_the_hole's_images_already_included_eV": 2.75}}, {"line": "F 1s", "atom": "F3", "which_is": "F in F5Ta, bonded to Ta", "atoms_like_it_with_itself": 3, "bond_lengths_ang": {"Ta": [1.87]}, "height_over_the_clean_face's_outermost_heavy_atom_ang": 1.5, "binding_energy_eV": {"r²SCAN": 690.7, "HSE06": 690.71, "PBEsol": 690.64}, "shifts": [{"from": "free TaF5's F bonded to Ta (the mean of 5 such atoms, at 693.10 eV in r²SCAN, which lie from 692.56 to 693.46)", "eV": {"r²SCAN": -2.39, "HSE06": -2.41, "PBEsol": -2.44}, "initial-state_part_in_r²SCAN_eV": -0.73, "final-state_part_in_r²SCAN_eV": -1.66}], "in_r²SCAN": {"bader_charge_without_and_with_the_hole_e": [-0.64, 0.05], "species'_gain_of_bader_electrons_with_the_hole": 0.19, "correction_for_the_hole's_images_already_included_eV": 3.16}}, {"line": "F 1s", "atom": "F4", "which_is": "F in F5Ta, bonded to Ta", "atoms_like_it_with_itself": 1, "bond_lengths_ang": {"Ta": [1.83]}, "height_over_the_clean_face's_outermost_heavy_atom_ang": 3.5, "binding_energy_eV": {"r²SCAN": 691.88, "HSE06": 691.91, "PBEsol": 691.79}, "shifts": [{"from": "free TaF5's F bonded to Ta (the mean of 5 such atoms, at 693.10 eV in r²SCAN, which lie from 692.56 to 693.46)", "eV": {"r²SCAN": -1.21, "HSE06": -1.21, "PBEsol": -1.29}, "initial-state_part_in_r²SCAN_eV": 0.22, "final-state_part_in_r²SCAN_eV": -1.43}], "in_r²SCAN": {"bader_charge_without_and_with_the_hole_e": [-0.59, 0.08], "species'_gain_of_bader_electrons_with_the_hole": 0.23, "correction_for_the_hole's_images_already_included_eV": 3.44}}, {"line": "Si 2p3/2", "atom": "Si5", "which_is": "surface Si bonded to 3 Si, and to F of the species", "atoms_like_it_with_itself": 1, "bond_lengths_ang": {"Si": [2.35, 2.36, 2.45], "species F": [1.67]}, "height_over_the_clean_face's_outermost_heavy_atom_ang": -2.0, "binding_energy_eV": {"r²SCAN": 106.4, "HSE06": 106.57, "PBEsol": 106.34}, "shifts": [{"from": "the substrate's own line", "eV": {"r²SCAN": 1.47, "HSE06": 1.5, "PBEsol": 1.33}, "initial-state_part_in_r²SCAN_eV": 1.16, "final-state_part_in_r²SCAN_eV": 0.31}], "in_r²SCAN": {"bader_charge_without_and_with_the_hole_e": [0.59, -0.29], "correction_for_the_hole's_images_already_included_eV": 2.53}}, {"line": "Cl 2p3/2", "atom": "Cl6", "which_is": "surface Cl bonded to Ta of the species", "atoms_like_it_with_itself": 1, "bond_lengths_ang": {"species Ta": [2.32]}, "height_over_the_clean_face's_outermost_heavy_atom_ang": 2.2, "binding_energy_eV": {"r²SCAN": 204.5, "HSE06": 204.56, "PBEsol": 204.47}, "in_r²SCAN": {"bader_charge_without_and_with_the_hole_e": [-0.55, 0.13], "correction_for_the_hole's_images_already_included_eV": 3.28}}], "agreement_of_the_functionals": {"shifts_whose_sign_they_agree_on": 5, "shifts_whose_sign_they_disagree_on": 0, "their_mean_span": "0.11 eV, or 7% of the shifts' mean size"}, "clean_face's_top_atoms'_binding_energies_in_r²SCAN_eV": ["Cl bonded to Si, 0.0 Å deep: 204.56", "Si bonded to Cl and 3 Si, 1.9 Å deep: 105.80", "Si bonded to 4 Si, 3.2 Å deep: 104.85"], "structure": {"about": "In Å, with z along the outward normal. The atoms with lines are numbered, and the rest of the species and the slab's nearest atoms follow.", "cell_ang": [[10.872, 0.0, 0.0], [0.0, 10.872, 0.0], [0.0, 0.0, 25.0]], "atoms": ["Ta1 0.00 0.00 0.00", "F2 -0.09 0.47 -2.26", "F3 -1.84 0.09 -0.30", "F4 0.11 -0.59 1.73", "Si5 0.40 -0.13 -3.73", "Cl6 -0.01 2.28 0.40", "F 1.80 0.12 -0.51", "F -0.02 -1.70 -0.82", "Si 1.32 1.67 -4.93", "Si -1.42 -1.06 -4.89", "Si 2.13 -1.87 -3.68", "Cl -2.96 -2.40 -1.79", "Cl 2.81 -2.53 -1.86", "Cl 2.59 3.10 -1.79", "Cl -2.80 3.03 -1.81", "Si -0.12 -2.34 -6.39", "Si 2.60 0.37 -6.41", "Cl -0.13 5.79 -1.76"]}, "run_times": ["the ground state of a slab in VASP, in PBEsol and then r²SCAN, with its answer to a field (86 atoms): 621 s on 16 vCPUs (Intel Xeon).", "the ground state of a slab in VASP, in PBEsol and then r²SCAN and then HSE06 (86 atoms): 862 s on 16 vCPUs (AMD EPYC).", "a core hole of a slab in VASP, in PBEsol and then r²SCAN, 6 runs (86 atoms): 227 to 476 s each on 16 vCPUs (AMD EPYC, Intel Xeon).", "a core hole of a slab in VASP, in PBEsol and then r²SCAN and then HSE06, 6 runs (86 atoms): 390 to 1,220 s each on 16 vCPUs (AMD EPYC, Intel Xeon).", "a core hole of a slab in VASP, in r²SCAN (86 atoms): 459 s on 16 vCPUs (AMD EPYC).", "a core hole of a slab in VASP, in r²SCAN and then HSE06 (86 atoms): 834 s on 16 vCPUs (AMD EPYC)."]}